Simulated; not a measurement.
{"formula": "MnAl2O4", "space_group": "Fd-3m", "property": "relaxed structure and ground state", "method": {"name": "revPBE", "program": "dft", "in_general": "The crystal is relaxed with density functional theory in a plane-wave PAW code, using revPBE, a GGA functional, with spin. DFT starts from a learned potential's guess (PET-MAD or PET-OMat) where that lies near the starting structure, and from the starting structure too where the guess goes far. A few collinear magnetic orders are tried wherever a moment survives, and the relaxation keeps the starting symmetry unless such an order lowers it. All this is at 0 K, for perfectly ordered crystals, without zero-point energy, spin–orbit coupling, a Hubbard U or long-range dispersion forces."}, "values": {"volume_Å3_per_atom": 10.29, "density_g_per_cm3": 3.99, "formation_energy_eV_per_atom": -2.407, "band_gap_eV": 2.32, "least_direct_gap_eV": 2.32, "magnetic_order": "antiferromagnetic", "net_spin_moment_μB_per_formula_unit": 0.0, "largest_atomic_spin_moment_μB": 3.91}, "structure": {"origin_choice": 2, "cell": {"a": 8.321}, "sites": [["Mn", "8a", 0.125, 0.125, 0.125], ["Al", "16d", 0.5, 0.5, 0.5], ["O", "32e", 0.2661, 0.2661, 0.2661]], "relaxed_in": "revPBE", "starting_structure": "a calculated one from the Materials Project", "before_relaxation": {"space_group": "Fd-3m", "origin_choice": 2, "cell": {"a": 8.187}, "sites": [["Mn", "8a", 0.125, 0.125, 0.125], ["Al", "16d", 0.5, 0.5, 0.5], ["O", "32e", 0.2664, 0.2664, 0.2664]]}}, "notes_on_the_results": {"notes": ["Relaxed MnAl₂O₄: space group Fd-3m, 14 atoms in the primitive cell, 10.29 Å³ per atom, 3.99 g/cm³", "Neighbours: Mn has 4 O at 2.03 Å [MnO₄ tetrahedron]. Al has 6 O at 1.96 Å [AlO₆ octahedron, angles 82 to 98°]. O has 3 Al at 1.96 Å and 1 Mn at 2.03 Å. The shortest Al–Al distance is 2.94 Å, Mn–Al 3.45 Å and Mn–Mn 3.60 Å.", "Formation energy: −2.407 eV per atom, from α-Mn (space group I-43m, taken as ferrimagnetic, unlike the real metal), fcc Al (space group Fm-3m) and O₂ molecules.", "Magnetism: antiferromagnetic, with no net moment. Spins are opposed in all of the Mn–Mn pairs at 3.60 Å. The spins form alternating (100) layers, 2.1 Å apart. The moments within atomic spheres, whose radii are about 0.4 of each atom's shortest bond and so grow with it, are Mn ±3.91, O ±0.05 μB.", "This is the lowest state found from five collinear starts. On the structure relaxed from parallel spins, rougher runs with fewer k-points give the states these energies in meV per Mn, by the share of Mn–Mn pairs that are opposed: this order (all at 3.60 Å), −43; 3/4 at 3.60 Å, −36; half at 3.60 Å, −27; 1/4 at 3.60 Å, −15.2; parallel, 0. With the full k-points, and relaxed only where that promised a gain, this state lies 43 meV per Mn below parallel spins. This order promised next to none, so its structure is the one to which the parallel start relaxed.", "Band gap (revPBE): 2.32 eV, direct, at Γ. The valence bands are as high at a point near k = (0.24, 0.24, 0.05), to within 0.01 eV. Here k is in the reciprocal axes of the conventional cell."]}, "run_times": {"this_calculation": ["revPBE single point, 8 runs (spin-polarised): from 4 s (14 atoms, 4×4×4 k-mesh) to 7 s (14 atoms, 7×7×7 k-mesh) on 4 vCPUs (AMD EPYC), summing to 41 s.", "revPBE relaxation (14 atoms, 4×4×4 k-mesh, spin-polarised, 5 steps): 6 s on 4 vCPUs (AMD EPYC).", "revPBE single point with band energies, 2 runs (14 atoms, 7×7×7 k-mesh, spin-polarised): 9 s (bands at 9 k-points) and 11 s (bands at 33 k-points) on 4 vCPUs (AMD EPYC).", "Together these used 4.5 vCPU-minutes."]}}